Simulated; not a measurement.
{"formula": "AgAu5In2", "space_group": "Pbam", "property": "Bader charges", "method": {"name": "r²SCAN, with Bader's analysis of the density", "program": "our DFT code", "known_error": "In our tests on over 100 crystals, our DFT code's and VASP's mean charges of an element differed by 0.01 e in the median, and by about 0.3 e at most, in perchlorates, where our DFT code's match a calculation with all the electrons."}, "notes": ["Sites are numbered by element in the order of the structure's list, and are given only where an element's atoms differ by 0.05 e or more.", "A Bader charge is not an oxidation state: in a salt it's usually smaller, and in an alloy it also counts how the atoms share the space.", "Our own script averages the atoms' charges, and gives any maximum of the density on a bond between two like atoms of a non-metal or metalloid to those atoms.", "Electrons between the atoms, as in an electride, count as an atom's unless the density has a maximum there.", "The values leave out spin–orbit coupling."], "structure": {"cell": {"a": 5.842, "b": 11.726, "c": 4.3}, "sites": [["Ag", "2a", 0, 0, 0], ["Au", "2c", 0, 0.5, 0], ["Au", "4g", 0.0118, 0.251, 0], ["Au", "4h", 0.2305, 0.8798, 0.5], ["In", "4h", 0.2352, 0.6283, 0.5]], "relaxed_in": "r²SCAN", "starting_structure": "a calculated one from the Alexandria database"}, "values": {"mean_charges_e": {"Ag": 0.14, "Au": -0.37, "In": 0.85}, "charges_of_unlike_sites_e": {"Au1": -0.38, "Au2": -0.34, "Au3": -0.4}, "mean_basin_volumes_Å3": {"Ag": 16.3, "Au": 19.9, "In": 15.8}}, "ground_state": {"method": "r²SCAN", "program": "our DFT code", "energy_above_hull_meV_per_atom": 42, "magnetic_order": "none"}, "run_times": {"this_property": ["Our DFT code, r²SCAN single point with Bader charges (16 atoms, 288 k-points): 32 s on 16 vCPUs (Intel Xeon)."]}}